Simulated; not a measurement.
{"formula": "YbTe", "space_group": "Fm-3m", "property": "relaxed structure and ground state", "method": {"name": "PBE", "program": "dft", "in_general": "The crystal is relaxed with density functional theory in a plane-wave PAW code, using PBE, a GGA functional, with spin. DFT starts from a learned potential's guess (PET-MAD or PET-OMat) where that lies near the starting structure, and from the starting structure too where the guess goes far. A few collinear magnetic orders are tried wherever a moment survives, and the relaxation keeps the starting symmetry unless such an order lowers it. All this is at 0 K, for perfectly ordered crystals, without zero-point energy, spin–orbit coupling, a Hubbard U or long-range dispersion forces."}, "caution": "Some of these results are doubtful; see the notes after them.", "structure": {"cell": {"a": 6.301}, "sites": [["Yb", "4a", 0, 0, 0], ["Te", "4b", 0.5, 0.5, 0.5]], "relaxed_in": "PBE", "starting_structure": "a measured one from the Crystallography Open Database", "before_relaxation": {"space_group": "Fm-3m", "cell": {"a": 6.366}, "sites": [["Yb", "4a", 0, 0, 0], ["Te", "4b", 0.5, 0.5, 0.5]]}}, "values": {"volume_Å3_per_atom": 31.27, "density_g_per_cm3": 7.98, "formation_energy_eV_per_atom": -1.523, "band_gap_eV": 0.0, "magnetic_order": "none"}, "measured": ["Measured at an unlisted temperature: a = 6.366 Å (Colloques Internationaux du Centre National de la Recherche Scientifique 157, 397, 1967; COD 1540129). The relaxed volume is 3.0% smaller."], "notes_on_the_results": {"notes": ["Relaxed YbTe: space group Fm-3m, 2 atoms in the primitive cell, 31.27 Å³ per atom, 7.98 g/cm³", "Neighbours: Yb has 6 Te at 3.15 Å [YbTe₆ octahedron]. Te has 6 Yb at 3.15 Å.", "Formation energy: −1.523 eV per atom, from fcc Yb (space group Fm-3m) and trigonal Te (space group P3_121).", "Magnetism: no moments. No lower state came from starting with parallel spins.", "Band gap (PBE): none, as the valence and conduction bands overlap, by at least 0.16 eV. The density of states at the Fermi level, averaged over about 0.1 eV, is 0.45 per eV per atom. But PBE puts ytterbium's filled 4f states too high, which often closes a gap. The electrons here nearly fill whole bands, so the real crystal may well be a semiconductor."], "on_the_method": {"caveats": ["The density of states at the Fermi level, averaged over about 0.1 eV, is 0.45 per eV per atom. But PBE puts ytterbium's filled 4f states too high, which often closes a gap."]}}, "run_times": {"this_calculation": ["PBE single point, 4 runs (2 atoms): from 1 s (1,024 k-points, light settings) to 4 s (1,024 k-points, spin-polarised, light settings) on 4 vCPUs (Intel Xeon), summing to 11 s.", "PBE relaxation, 2 runs (2 atoms): 7 s (15×15×15 k-mesh, 3 steps) and 8 s (11×11×11 k-mesh, 4 steps) on 4 vCPUs (Intel Xeon).", "PBE single point with band energies (2 atoms, 9×9×9 k-mesh, bands at 132 k-points): 2 s on 4 vCPUs (Intel Xeon).", "Together these used 1.9 vCPU-minutes."]}}